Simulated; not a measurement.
{"formula": "ScAlO3", "space_group": "P2_1/m", "property": "refractive index and optical absorption", "method": {"name": "r²SCAN by independent particles, moved to HSE06's gap, without excitons, local fields, phonons or spin–orbit coupling", "program": "dft", "known_error": "In our tests on 54 crystals with direct gaps over 1.2 eV, it missed the refractive index measured below the gap by 3% on average, while Abbe numbers were about a quarter too high, and absorption near the edge was often only half the measured."}, "notes": ["The onsets share the error of HSE06's gap. In our tests on 19 crystals other than halides to which it gave over 6 eV, HSE06 missed the measured gap, mostly an edge of absorption, by 0.65 eV on average, and was usually too narrow.", "Coordinates of k are in the reciprocal axes of the conventional cell.", "The remaining notes are on the crystal's structure and ground state.", "The gap in r²SCAN is typically 20 to 30% too narrow, by our tests."], "values": {"refractive_index_at_long_wavelengths": 1.77, "electronic_permittivity": 3.13, "refractive_index_at_589_nm": 1.79, "refractive_index_at_589_nm_by_polarisation": {"at 28° from a": 1.76, "at 10° from c": 1.79, "along b": 1.83}, "birefringence_at_long_wavelengths": 0.069, "birefringence_at_589_nm": 0.073, "abbe_number": 51, "onset_of_direct_absorption_at_1_per_μm_eV": 7.04, "onset_above_band_gap_eV": 0.26, "onset_of_direct_absorption_at_10_per_μm_eV": 7.2, "direct_absorption_at_589_nm_per_μm": 0, "efficiency_of_an_ideal_solar_cell_0.5_μm_thick_by_direct_absorption_percent": 0.0}, "structure": {"cell": {"a": 5.157, "b": 3.236, "c": 7.434, "beta": 107.38}, "sites": [["Sc", "2e", 0.0477, 0.25, 0.3257], ["Al", "2e", 0.475, 0.25, 0.8347], ["O", "2e", 0.1943, 0.25, 0.6122], ["O", "2e", 0.6507, 0.25, 0.1063], ["O", "2e", 0.7651, 0.25, 0.7575]], "relaxed_in": "r²SCAN", "starting_structure": "a calculated one from the Alexandria database"}, "ground_state": {"method": "r²SCAN", "program": "dft", "energy_above_hull_meV_per_atom": 31, "magnetic_order": "none"}, "notes_on_the_results": {"notes": ["Every transition is moved up by 1.37 eV, which makes the least direct gap 6.97 eV, as in HSE06. The band gap in HSE06 is 6.78 eV, and without phonons nothing is absorbed between the two.", "The transition across r²SCAN's least direct gap, at the zone-boundary point k = (0.5, 0, −0.5), is forbidden or nearly so: its Kane energy 2|p|²/m is under 0.01 eV. The first transition at that point whose mean Kane energy is 1 eV or more lies 0.57 eV higher.", "The polarisations' onsets lie close together: their spread, from where one reaches 1 per μm to where all do, is 0.06 eV.", "Up to 14 eV, the mean ε₂, smoothed, has peaks of 3.9 at 7.6 eV and 5.9 at 10.0 eV.", "The remaining notes are on the crystal's structure and ground state.", "Another structure of this formula, a measured one (COD 1544886) in space group Pnma, lies 17 meV per atom below the crystal."]}, "run_times": {"this_property": ["HSE06 single point with band energies (10 atoms, 50 k-points, bands at 7 k-points): 10 s on 16 vCPUs (AMD EPYC).", "r²SCAN single point with independent-particle optics, 2 runs (10 atoms, 140 k-points): 8 s (1 k-point for the optics, 30 empty bands) and 1.8 min (40 empty bands) on 4 vCPUs (Intel Xeon).", "Together these used 10 vCPU-minutes."]}}